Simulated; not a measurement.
{"material": "amorphous Al₆₉B₃₁ oxynitride with 28% N", "family": "silicate glasses and oxynitrides", "design": {"base": "Al", "second": "B", "second_percent": 31, "third": null, "third_percent": 0, "fourth": null, "fourth_percent": 0, "nitrogen": 28}, "nominal_atomic_percent": {"Al": 29.8, "B": 13.39, "N": 15.91, "O": 40.91}, "method": "One cell of this glass, which learned potentials quenched from the melt and DFT then relaxed. One cell's values scatter about the glass's. Springs kept the hot anions from pairing. So fast a quench leaves more disorder than a real glass has, and the composition may really crystallise or unmix. VASP then calculated the cells in r²SCAN+rVV10 at one k-point, without spin. A cell counts as relaxed if no force is over 0.15 eV/Å. A learned potential proposes how the ions follow a strain or a field, and directions in which it slides are pinned. That can leave one cell's modulus a fifth too high. The moduli are Voigt's averages, an upper bound. Neighbours are counted within 1.32 times the cation's usual distance to its three nearest anions, and their means are over the cations. The mean bond length averages each kind of bond's median. The formation energy is from the elements' crystals and molecules, whose runs had their own cutoff and k-meshes, with no correction. The electrons' responses are plain r²SCAN's. The spectrum is of independent electrons on a finer mesh, with the empty bands raised by HSE06's shift. Tauc's line is fitted where α is 30,000 to 200,000 per cm, and no gap is given where it ends well below the cells' lowest transitions. The index is at 633 nm, from ε∞ in a finite field, with that spectrum's dispersion.", "check_against_measurements": {"summary": "Against measurements on dense films and bulk glasses of oxides and oxynitrides, this method's mean error, and its root-mean-square error in a change, were: density 1% low and 5% (45 cases); Young's modulus 18% low and 21% (29 cases); index 1% high and 3% (34 cases); dielectric constant κ 3% low and 37% (76 cases); Tauc gap 13% low and 23% (31 cases, and 1 with no value). Over amorphous materials of all sorts, they were 1% high and 2% for 50 bond lengths, and 1% high and 13% for 53 coordination numbers. No formation energy or thermal conductivity was compared.", "properties": {"density": {"bar": "met", "least_change_taken_as_resolved": "12%"}, "Young's modulus": {"bar": "missed, with an error in a change of 21% (23% among films), against a bar of 11% and 64% for predicting no change", "least_change_taken_as_resolved": "26%"}, "refractive index": {"bar": "missed, with an error in a change of 4.1% among films, against a bar of 3.5% and 19% for predicting no change", "least_change_taken_as_resolved": "7%"}, "dielectric constant κ": {"bar": "missed, with an error in a change of 37% (45% among films), against a bar of 15% and 90% for predicting no change", "least_change_taken_as_resolved": "45%"}, "Tauc gap": {"bar": "missed, with an error in a change of 23%, against a bar of 9% and 39% for predicting no change", "least_change_taken_as_resolved": "26%"}, "mean bond length": {"bar": "missed, with an error in a change of 2.7% among films, against a bar of 2% and 22% for predicting no change", "least_change_taken_as_resolved": "4%"}, "mean coordination number": {"bar": "missed, with an error in a change of 13% (15% among films), against a bar of 10% and 69% for predicting no change", "least_change_taken_as_resolved": "17%"}}}, "atoms_in_the_cell": {"Al": 29, "B": 13, "N": 16, "O": 39}, "density_g_per_cm3": 2.913, "youngs_modulus_gpa": 166.44, "mean_coordination": 4.095, "mean_bond_length_angstrom": 1.744, "formation_energy_ev_per_atom": -2.452, "bulk_modulus_gpa": 133.802, "shear_modulus_gpa": 64.378, "failures": [], "structure_from_the_learned_potential": {"cubic_cell_side_angstrom": 10.037, "positions_angstrom": {"Al": [[8.562, 9.781, 3.058], [7.144, 0.899, 0.463], [3.231, 6.998, 9.163], [9.932, 2.637, 3.016], [9.747, 6.939, 0.999], [1.141, 10.012, 3.898], [6.674, 3.138, 2.472], [0.486, 2.011, 9.685], [0.261, 6.245, 8.062], [6.035, 0.586, 4.986], [5.463, 0.909, 7.683], [7.02, 5.534, 7.637], [1.221, 4.798, 5.458], [6.281, 8.213, 2.321], [2.494, 2.184, 1.855], [2.898, 7.557, 2.097], [1.371, 1.031, 6.814], [1.783, 8.36, 6.798], [7.35, 3.203, 9.142], [5.013, 8.684, 9.995], [9.36, 3.423, 7.38], [3.145, 6.507, 4.978], [5.098, 7.972, 6.804], [3.857, 4.48, 3.29], [2.744, 9.964, 9.553], [8.378, 0.625, 7.72], [4.254, 3.301, 5.721], [5.491, 5.492, 0.537], [0.32, 6.968, 3.708]], "B": [[9.465, 9.778, 0.332], [8.858, 1.295, 5.464], [9.792, 4.33, 0.113], [8.743, 7.907, 7.444], [5.884, 5.269, 3.371], [7.857, 6.567, 3.263], [9.074, 4.529, 3.917], [3.84, 9.391, 3.411], [4.574, 1.73, 3.298], [1.321, 4.802, 1.911], [3.784, 4.504, 8.778], [6.05, 6.0, 5.105], [2.624, 2.847, 7.522]], "N": [[3.741, 3.686, 7.733], [8.772, 0.459, 1.371], [9.889, 5.686, 9.756], [9.26, 3.272, 9.264], [1.16, 6.32, 2.123], [9.643, 1.684, 6.634], [6.468, 6.584, 3.685], [6.992, 1.387, 8.654], [3.12, 8.335, 0.407], [8.875, 5.934, 3.993], [0.353, 3.809, 1.373], [5.524, 4.587, 2.173], [6.059, 6.491, 6.396], [3.796, 5.35, 9.785], [0.237, 3.886, 4.312], [5.48, 4.737, 4.663]], "O": [[7.635, 0.879, 5.794], [1.914, 1.254, 0.441], [8.402, 6.608, 7.779], [9.963, 8.724, 3.504], [9.265, 1.132, 4.12], [3.527, 6.289, 3.281], [0.035, 7.887, 7.082], [6.229, 9.526, 0.94], [1.987, 6.881, 7.967], [5.68, 7.177, 0.899], [7.986, 8.962, 7.633], [1.593, 2.408, 8.298], [2.512, 4.069, 2.168], [2.493, 9.046, 3.228], [1.339, 1.525, 3.013], [1.408, 9.766, 5.592], [6.033, 1.85, 3.493], [2.569, 2.282, 6.264], [4.758, 7.704, 8.492], [1.36, 6.623, 5.087], [3.0, 4.75, 5.311], [4.308, 0.418, 4.127], [5.286, 1.952, 6.224], [6.978, 9.349, 3.628], [9.949, 8.524, 0.332], [0.446, 4.757, 7.025], [4.112, 1.608, 1.986], [8.238, 3.602, 3.19], [6.527, 4.86, 9.271], [7.675, 3.931, 7.28], [3.887, 2.813, 3.975], [4.568, 8.483, 2.773], [5.57, 9.591, 6.471], [6.929, 2.624, 0.843], [3.476, 7.857, 6.005], [2.005, 9.773, 7.944], [4.432, 0.269, 9.039], [8.159, 7.26, 2.082], [9.664, 0.498, 9.155]]}}, "structure_relaxed_by_dft": {"cubic_cell_side_angstrom": 10.032, "positions_angstrom": {"Al": [[8.552, 9.765, 3.055], [7.139, 0.903, 0.461], [3.226, 7.002, 9.165], [9.917, 2.629, 3.007], [9.741, 6.949, 0.992], [1.133, 10.012, 3.897], [6.67, 3.126, 2.471], [0.489, 2.021, 9.687], [0.261, 6.243, 8.056], [6.036, 0.585, 4.988], [5.46, 0.91, 7.681], [7.012, 5.53, 7.626], [1.223, 4.78, 5.456], [6.28, 8.198, 2.328], [2.497, 2.179, 1.854], [2.898, 7.554, 2.1], [1.38, 1.035, 6.824], [1.785, 8.364, 6.792], [7.34, 3.205, 9.129], [5.013, 8.68, 10.0], [9.351, 3.427, 7.369], [3.137, 6.501, 4.974], [5.097, 7.97, 6.804], [3.848, 4.472, 3.29], [2.745, 9.962, 9.555], [8.373, 0.633, 7.713], [4.255, 3.301, 5.717], [5.482, 5.485, 0.542], [0.317, 6.965, 3.701]], "B": [[9.463, 9.784, 0.331], [8.856, 1.304, 5.459], [9.78, 4.334, 0.105], [8.741, 7.903, 7.43], [5.879, 5.261, 3.373], [7.854, 6.563, 3.26], [9.062, 4.519, 3.931], [3.837, 9.383, 3.416], [4.571, 1.717, 3.302], [1.32, 4.803, 1.904], [3.773, 4.51, 8.784], [6.062, 5.988, 5.105], [2.628, 2.856, 7.524]], "N": [[3.75, 3.701, 7.728], [8.771, 0.466, 1.374], [9.885, 5.693, 9.752], [9.251, 3.273, 9.251], [1.158, 6.315, 2.12], [9.644, 1.693, 6.626], [6.462, 6.58, 3.67], [6.987, 1.392, 8.65], [3.121, 8.339, 0.414], [8.864, 5.925, 3.99], [0.353, 3.808, 1.366], [5.515, 4.575, 2.178], [6.069, 6.504, 6.385], [3.774, 5.351, 9.8], [0.224, 3.867, 4.321], [5.495, 4.724, 4.674]], "O": [[7.633, 0.888, 5.799], [1.914, 1.253, 0.44], [8.4, 6.601, 7.771], [9.958, 8.717, 3.501], [9.261, 1.119, 4.113], [3.525, 6.285, 3.28], [0.04, 7.875, 7.058], [6.237, 9.518, 0.94], [1.988, 6.884, 7.964], [5.678, 7.168, 0.905], [7.995, 8.966, 7.632], [1.592, 2.417, 8.298], [2.514, 4.057, 2.165], [2.486, 9.035, 3.237], [1.338, 1.52, 3.007], [1.404, 9.77, 5.594], [6.036, 1.842, 3.498], [2.573, 2.289, 6.261], [4.757, 7.699, 8.494], [1.356, 6.603, 5.074], [3.004, 4.739, 5.291], [4.307, 0.413, 4.139], [5.281, 1.952, 6.223], [6.971, 9.34, 3.64], [9.954, 8.53, 0.329], [0.45, 4.757, 7.024], [4.111, 1.583, 1.984], [8.236, 3.588, 3.173], [6.513, 4.856, 9.261], [7.669, 3.931, 7.263], [3.885, 2.805, 3.974], [4.568, 8.48, 2.771], [5.573, 9.587, 6.47], [6.926, 2.626, 0.838], [3.472, 7.85, 6.002], [2.012, 9.769, 7.943], [4.433, 0.27, 9.038], [8.165, 7.269, 2.081], [9.654, 0.513, 9.145]]}}, "run_times": ["melt and quench on the learned potential PET-MAD-S 1.6 (with VASP's single points, to correct its pressure), 6 runs (97 to 102 atoms): 2,567 to 3,614 s each on 4 vCPUs (Intel Xeon).", "r²SCAN+rVV10 relaxation in VASP, 6 runs (97 to 102 atoms): 227 to 551 s each on 16 vCPUs (AMD EPYC, Intel Xeon).", "r²SCAN response to a field in VASP, 4 runs (97 to 102 atoms): 422 to 831 s each on 16 vCPUs (AMD EPYC, Intel Xeon).", "r²SCAN+rVV10 force constants in VASP, 4 runs (97 to 102 atoms): 415 to 851 s each on 16 vCPUs (AMD EPYC, Intel Xeon).", "r²SCAN+rVV10 elastic constants in VASP, 6 runs (97 to 102 atoms): 381 to 776 s each on 16 vCPUs (AMD EPYC, Intel Xeon).", "HSE06 levels in VASP, 4 runs (97 to 102 atoms): 57 to 128 s each on 16 vCPUs (AMD EPYC, Intel Xeon).", "r²SCAN optical spectrum in VASP, 4 runs (97 to 102 atoms): 255 to 435 s each on 16 vCPUs (AMD EPYC)."]}